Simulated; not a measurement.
{"formula": "TlCeCuSe3", "space_group": "Cmcm", "property": "effective masses", "method": {"name": "r²SCAN+rVV10 without spin–orbit coupling or phonons, as the bare bands' conductivity masses, averaged over each edge's carriers at 300 K", "program": "The DFT code and BoltzTraP2 26.3.1"}, "notes": ["A carrier's mass is the harmonic mean over directions.", "The distance to the next band is the least at one k-point, among the states within 0.1 eV of the edge.", "A density-of-states mass gives the effective density of states at 300 K, and can lie under the conductivity mass where a band isn't parabolic.", "Spin–orbit coupling on its heavy atoms can change the masses markedly.", "Values are capped at 50 mₑ. A heavier mass is only rough, and the interpolation's noise can make it far too light.", "Coordinates of k are in the reciprocal axes of the conventional cell.", "The remaining notes are on the crystal's structure and ground state.", "r²SCAN leaves the 4f electron of trivalent Ce at the Fermi level, which can make an insulator a metal. A partly filled 4f shell has several states in r²SCAN, and a calculation can end in one that is up to 0.1 eV per atom above the lowest.", "r²SCAN+rVV10 puts Cu's and Ag's filled d levels too high, so such a compound's gap is typically 0.6 to 1.1 eV too narrow, and can close."], "caution": "Some of these results are doubtful; see the notes after them.", "structure": {"cell": {"a": 4.109, "b": 14.154, "c": 10.736}, "sites": [["Tl", "4c", 0, 0.2521, 0.25], ["Ce", "4a", 0, 0, 0], ["Cu", "4c", 0, 0.5349, 0.25], ["Se", "4c", 0, 0.9346, 0.25], ["Se", "8f", 0, 0.3686, 0.564]], "relaxed_in": "r²SCAN+rVV10", "starting_structure": "a calculated one from the Alexandria database"}, "values": {"electron_mass_mₑ": 33, "electron_masses_by_direction_mₑ": {"along a": 14, "along c": "over 50", "along b": "over 50"}, "electron_density_of_states_mass_mₑ": 21, "effective_density_of_conduction_states_at_300_K_per_cm3": 2.4e+21, "conduction_bottom_at": "Γ", "distance_to_the_next_conduction_band_eV": 0.0, "hole_mass_mₑ": 1.9, "hole_masses_by_direction_mₑ": {"along a": 1.2, "along b": 1.8, "along c": 5.2}, "hole_density_of_states_mass_mₑ": 2.9, "effective_density_of_valence_states_at_300_K_per_cm3": 1.2e+20, "valence_top_at": "Γ", "distance_to_the_next_valence_band_eV": 0.0}, "ground_state": {"method": "r²SCAN+rVV10", "program": "dft", "energy_above_hull_meV_per_atom": 0, "magnetic_order": "none"}, "notes_on_the_results": {"notes": ["Electrons, whose edge lies at Γ: 14.4 mₑ along a, 52 along c and 340 along b, with a harmonic mean of 32.8. Their density-of-states mass, with all bands and valleys, is 21.1 mₑ. At the edge's own wavevector, the next band lies 0.03 eV higher. Among the states within 0.1 eV of the edge, that vertical distance falls to zero.", "HSE06 puts the conduction bottom at zone-boundary point k = (0.5, 0.5, 0), so the electrons' masses may differ from these.", "With spin–orbit coupling the conduction bottom is at the zone-boundary point k = (0.5, 0.5, 0), so the electrons' masses may differ from these.", "The gap of these bands, 0.64 eV, is well under HSE06's with spin–orbit coupling, 1.12, so their edges may be other states than the real ones, or have other shapes.", "The conduction band may be cerium's 4f, which r²SCAN misplaces.", "The remaining notes are on the crystal's structure and ground state.", "Its Ce comes out tetravalent, with no moment, which is doubtful in a compound without N, O, F or Cl: in our tests Ce was trivalent in all 30 such compounds that had a gap and a measured structure, though most of their formulas ask for that. So the real crystal, if it exists, may have moments on Ce, and then a narrower gap or none, whatever the method's usual error."], "on_the_method": {"known_error": "We have no test on bands as narrow as its electrons', whose masses depend strongly on the functional, and whose real carriers often hop as small polarons."}}, "run_times": {"this_property": ["r²SCAN+rVV10 single point with band energies, 6 runs (12 atoms, 96 k-points): from 6 s (bands at 42 k-points) to 31 s (bands at 320 k-points) on 16 vCPUs, summing to 98 s.", "r²SCAN+rVV10 single point with band energies (12 atoms, 96 k-points, bands at 1 k-point): 11 s on 4 vCPUs (AMD EPYC).", "BoltzTraP2, band interpolation and Boltzmann transport (12 atoms, 19 bands, 526 irreducible k-points): 24 s on 4 vCPUs (Intel Xeon).", "Together these used 28 vCPU-minutes."]}}